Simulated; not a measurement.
{"formula": "BaAuGa", "space_group": "P2_13", "property": "phonon-limited electrical resistivity", "method": {"name": "Harmonic phonons and their coupling to the electrons by linear response in PBEsol, with spin–orbit coupling, and then the Boltzmann equation, whose result our own script scales to the converged plasma energy", "program": "dft", "known_error": "In our tests on 16 heavy metals it gave 0.6 to 1.3 times the measured resistivities, and typically 0.85 times."}, "notes": ["The mesh of phonons stands for a supercell 12 Å wide. The electrons' smearing of 0.4 eV, with which the phonons were calculated, can hide a weak charge-density wave. For the sums over the Fermi surface, the phonons and their coupling were interpolated onto a much denser mesh.", "The wire is a square one along an edge of the cubic cell, whose walls scatter every electron diffusely. Wires in other directions may differ: in our two tests on cubic metals, they gave up to 7% more in NiAl, and about twice as much in ReO₃.", "In our tests on 19 superconductors, which were without spin–orbit coupling, λ in PBEsol missed the value inferred from experiment by a factor of 1.4 on average.", "It's in PBEsol since we don't run r²SCAN's linear response with spin–orbit coupling."], "caution": "Some of these results are doubtful; see the notes after them.", "structure": {"cell": {"a": 6.969}, "sites": [["Ba", "4a", 0.1133, 0.1133, 0.1133], ["Au", "4a", 0.8359, 0.8359, 0.8359], ["Ga", "4a", 0.4119, 0.4119, 0.4119]], "relaxed_in": "r²SCAN", "starting_structure": "a calculated one from the Materials Cloud three-dimensional crystals database, as copied in the data set Massive Atomic Diversity"}, "values": {"resistivity_300K_microohm_cm": 84, "resistivity_rise_300K_percent_per_K": 0.34, "resistivity_77K_microohm_cm": 18, "resistivity_of_8nm_wire_along_best_of_three_axes_300K_microohm_cm": 150, "current_weighted_mean_free_path_300K_nm": 8.1, "drude_lifetime_300K_fs": 21, "electronic_thermal_conductivity_by_wiedemann_franz_300K_W_per_m_K": 8.7, "plasma_energy_eV": 1.7, "root_mean_square_fermi_speed_1e6_m_per_s": 0.35, "states_of_both_spins_at_fermi_level_per_eV_per_atom": 0.24, "electron_phonon_coupling_lambda": 0.2, "transport_electron_phonon_coupling": 0.2, "phonon_energy_below_which_half_of_the_transport_coupling_lies_meV": 8.5, "phonon_energy_below_which_half_of_the_resistivity_at_77K_lies_meV": 7.8}, "ground_state": {"method": "r²SCAN", "program": "dft", "energy_above_hull_meV_per_atom": 0, "magnetic_order": "none"}, "notes_on_the_results": {"notes": ["The values aren't for the structure given, but for the one to which it relaxes again in PBEsol without spin–orbit coupling, where its volume is 2.8% smaller.", "In μΩ cm, the resistivity is 1207 times the transport coupling, λ_tr, over the square of the plasma energy in eV, times 0.99 for how fully 300 K excites the phonons, and times 0.99 for the rest: the current favours the states that scatter least, and the bands change within kT of the Fermi level. The rise with temperature and the value at 77 K are by Ziman's formula, which at 77 K lay 10 to 80% above the full Boltzmann equation in our tests.", "The mean free path isn't scaled to the converged plasma energy, and its convergence with the mesh for the Fermi surface wasn't checked. With an eighth of the points on the mesh for the Fermi surface, the resistivity comes out within 1%, and the wire's differs by under 1%. The full mesh's density of states is within 3% of the converged one. The phonons' own mesh wasn't refined. At q = (0.5, 0, 0) and q = (0.5, 0.5, 0.5) in the reciprocal axes of the cell that is given, where a distortion would double the primitive cell, the phonons are merely interpolated, so an instability there could be missed."]}, "run_times": {"this_property": ["PBEsol single point, 2 runs (12 atoms): 8 s (32 k-points) and 18 s (250 k-points) on 4 vCPUs (AMD EPYC).", "PBEsol relaxation (12 atoms, 108 k-points, 4 steps): 18 s on 4 vCPUs (AMD EPYC).", "PBEsol+SOC DFPT electron–phonon coupling with its ground state, Boltzmann resistivity and Eliashberg equations (12 atoms, 108 k-points, 4-point q-mesh, 2,048-point fine k- and q-mesh): 68 min on 60 vCPUs (AMD EPYC).", "Together these used 68 vCPU-hours."]}}